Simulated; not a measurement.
{"material": "amorphous Zn₄₈Ge₃₀Ga₁₂W₁₀ oxide", "nominal_atomic_percent": {"Ga": 4.69, "Ge": 11.72, "O": 60.94, "W": 3.91, "Zn": 18.75}, "how_its_cells_were_made": "The learned potential PET-MAD-S 1.6 cooled 6 melts of about 100 atoms (starting temperature 2800 to 3600 K) at 62 to 80 K/ps, with its pressure corrected to DFT's, to 45% of their starting temperature, and then to 300 K in a few ps. VASP, in r²SCAN+rVV10 without spin, then relaxed each glass's atoms and volume at 0 K. Springs kept the hot anions from pairing. So fast a quench leaves more disorder than a real glass has, and the composition may really crystallise or unmix.", "cell": "Number 1 of 6. One cell's values scatter about the glass's.", "atoms_in_the_cell": {"Ga": 4, "Ge": 12, "O": 61, "W": 4, "Zn": 19}, "structure": {"method": "A learned potential's quench, last relaxed in r²SCAN+rVV10 by our DFT code.", "cubic_cell_side_angstrom": 10.809, "positions_angstrom": {"Ga": [[1.07, 10.13, 0.64], [6.0, 9.37, 5.65], [0.15, 2.23, 0.52], [2.58, 7.59, 10.27]], "Ge": [[10.17, 3.03, 8.32], [0.57, 0.48, 6.45], [3.09, 9.2, 7.19], [1.37, 10.33, 3.87], [3.42, 8.53, 4.01], [7.15, 1.32, 5.81], [6.36, 4.3, 2.65], [9.53, 10.0, 8.9], [7.49, 4.47, 5.44], [6.07, 1.48, 1.33], [7.36, 9.67, 0.39], [5.78, 7.41, 9.47]], "O": [[2.25, 6.17, 0.86], [8.23, 10.75, 9.85], [3.29, 2.84, 5.63], [5.62, 5.57, 1.71], [3.38, 4.81, 3.56], [9.97, 2.16, 2.01], [10.03, 2.02, 9.75], [9.62, 5.69, 10.78], [6.07, 0.25, 4.97], [1.59, 8.43, 3.64], [3.97, 3.3, 0.38], [7.1, 6.29, 9.84], [0.23, 9.75, 5.37], [4.37, 7.1, 10.43], [8.78, 8.71, 0.66], [7.1, 0.85, 7.53], [8.69, 1.06, 4.91], [9.9, 7.15, 4.09], [9.08, 4.17, 4.8], [9.06, 8.35, 8.56], [5.58, 7.12, 7.76], [8.98, 9.58, 3.26], [6.29, 9.13, 9.69], [7.7, 8.8, 5.98], [1.64, 1.1, 0.12], [5.77, 2.63, 2.63], [10.77, 7.53, 1.5], [2.16, 2.4, 2.78], [4.61, 0.54, 1.28], [2.72, 8.04, 8.41], [9.87, 0.01, 7.38], [1.15, 1.09, 4.87], [6.65, 2.99, 5.85], [0.11, 5.02, 2.38], [2.49, 5.46, 7.06], [0.87, 6.84, 9.85], [4.4, 0.97, 9.21], [2.61, 9.22, 0.32], [0.59, 2.08, 7.32], [2.02, 10.64, 7.44], [7.77, 5.61, 6.73], [3.18, 10.31, 3.84], [2.82, 8.19, 5.78], [3.92, 7.77, 2.48], [6.31, 2.22, 10.51], [7.47, 0.42, 1.47], [5.17, 8.22, 4.52], [5.48, 4.02, 8.68], [6.41, 5.11, 4.22], [10.59, 6.87, 6.61], [6.15, 8.91, 1.45], [2.87, 2.9, 8.75], [4.74, 9.75, 7.06], [0.11, 4.5, 7.83], [8.43, 3.3, 8.19], [7.93, 4.15, 1.89], [0.91, 3.88, 0.09], [7.88, 6.93, 2.38], [0.53, 10.58, 2.33], [0.14, 9.79, 9.91], [0.92, 4.14, 4.86]], "W": [[4.51, 2.82, 9.57], [0.51, 5.52, 0.74], [9.37, 7.92, 2.6], [2.43, 3.46, 4.21]], "Zn": [[5.79, 10.6, 8.45], [4.3, 9.37, 1.24], [7.25, 4.9, 8.45], [0.71, 7.75, 5.22], [9.54, 3.76, 2.98], [2.29, 0.97, 9.05], [4.01, 6.34, 7.32], [1.04, 6.34, 8.01], [8.65, 7.4, 6.87], [5.97, 7.47, 2.8], [7.78, 1.77, 9.22], [9.82, 7.59, 10.15], [3.75, 5.86, 1.93], [3.13, 1.72, 1.36], [2.09, 3.6, 7.1], [10.38, 5.08, 5.9], [9.08, 0.69, 2.85], [9.02, 9.97, 5.32], [7.76, 5.72, 0.73]]}}, "density": {"method": "The volume that VASP's r²SCAN+rVV10 gave after the learned potential's quench.", "known_error": "It was 4% from the measured density (root mean square) in 45 oxide glasses and dense films.", "g_per_cm3": 5.4}, "thermal_conductivity": {"method": "Calculated by the harmonic theory of Allen and Feldman, in r²SCAN+rVV10 without spin, by our plane-wave PAW DFT code. That relaxed the cell's atoms again at its volume, to 0.003 eV/Å, and found its force constants by perturbation theory, at 500 eV and Γ. They were interpolated to 4×4×4 wavevectors, with the long-ranged forces of the Born charges. A mode's diffusivity sums its couplings to the others by the heat flux, and we gave that sum's delta function a Gaussian's standard deviation of 0.99 meV, which is four spacings of the lower half of the modes. The modes have Bose–Einstein statistics, and the structure is frozen at every temperature. Anharmonicity, the long free paths of sound waves, any electrons' heat and a film's interfaces are left out.", "known_error": "It usually reads low, and it failed its check on films. For about 55 bulk oxide glasses at room temperature, it gave a median 0.8 of the measured value, and 0.65 to 1.1 for eight in ten. About a quarter of those were measured as diffusivities, which we multiplied by our own heat capacities. For 19 oxide and nitride films the median was 0.8 too, but that range was 0.5 to 1.6, and it predicted the changes between one laboratory's films no better than assuming none. In–Zn and In–Ga–Zn oxides read 0.45 to 0.75, and no oxide of Hf or Zr could be checked. Other temperatures are nearly unchecked, and the cold values can be much lower still, as Si₃N₄'s was at 100 K.", "at_300_k_w_per_m_k": 0.685, "along_x_y_and_z_at_300_k_w_per_m_k": [0.674, 0.687, 0.693], "by_temperature_w_per_m_k": {"100 K": 0.416, "150 K": 0.532, "200 K": 0.603, "250 K": 0.651, "300 K": 0.685, "400 K": 0.727, "500 K": 0.751, "600 K": 0.765}}, "dielectric_response": {"method": "Perturbation theory in r²SCAN+rVV10 by our DFT code, on a shifted 2×2×2 mesh, with the ions' part from the harmonic modes at Γ. One soft mode can dominate that part in a cell.", "known_error": "These weren't themselves checked against measurements. In 356 oxide cells both constants were a median 2% above those of a method in VASP, whose static constant erred by about 25% against measured oxides. That one was 1.6 to 1.8 times too high for five of nine films with much La or Zr, and only 0.4 to 0.6 of the four highest measured constants, those of Nb₂O₅, SrTa₂O₆, LaLuO₃ and a bismuth borate.", "electronic_dielectric_constant": 3.6, "static_dielectric_constant": 11.2, "mean_born_charges_e": {"Ga": 2.98, "Ge": 3.39, "O": -1.88, "W": 4.89, "Zn": 2.22}}, "run_times": ["r²SCAN+rVV10 relaxation, perturbation theory with a field and Allen–Feldman sums in our DFT code (100 atoms): 569 s on 16 vCPUs (AMD EPYC)."]}